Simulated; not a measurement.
{"formula": "Sr3ZnSi2", "space_group": "P2_1/c", "property": "Bader charges", "method": {"name": "r²SCAN, with Bader's analysis of the density", "program": "our DFT code", "known_error": "In our tests on over 100 crystals, our DFT code's and VASP's mean charges of an element differed by 0.01 e in the median, and by about 0.3 e at most, in perchlorates, where our DFT code's match a calculation with all the electrons."}, "notes": ["A Bader charge is not an oxidation state: in a salt it's usually smaller, and in an alloy it also counts how the atoms share the space.", "Our own script averages the atoms' charges, and gives any maximum of the density on a bond between two like atoms of a non-metal or metalloid to those atoms."], "structure": {"cell": {"a": 7.797, "b": 10.721, "c": 10.037, "beta": 109.55}, "sites": [["Sr", "4e", 0.2131, 0.2252, 0.3099], ["Sr", "4e", 0.2601, 0.56, 0.5251], ["Sr", "4e", 0.2849, 0.5321, 0.1116], ["Zn", "4e", 0.2695, 0.6807, 0.8224], ["Si", "4e", 0.0365, 0.5392, 0.7675], ["Si", "4e", 0.4681, 0.2079, 0.1221]], "relaxed_in": "r²SCAN", "starting_structure": "a calculated one from the Alexandria database"}, "values": {"mean_charges_e": {"Sr": 1.37, "Zn": -0.59, "Si": -1.76}, "mean_basin_volumes_Å3": {"Sr": 23.7, "Zn": 30.8, "Si": 47.9}}, "ground_state": {"method": "r²SCAN", "program": "our DFT code", "energy_above_hull_meV_per_atom": 80, "magnetic_order": "none"}, "notes_on_the_results": {"notes": ["The remaining notes are on the crystal's structure and ground state.", "At its size, the gap in r²SCAN is typically 20 to 40% too narrow, by our tests, and can be under half the real one."]}, "run_times": {"this_property": ["Our DFT code, r²SCAN single point with Bader charges (24 atoms, 48 k-points): 22 s on 16 vCPUs (AMD EPYC)."]}}